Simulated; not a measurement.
{"formula": "ScRhPdCu", "space_group": "Pmmm", "property": "electric field gradients and quadrupole couplings", "method": {"name": "r²SCAN", "program": "our DFT code", "known_error": "In our tests on 74 crystals, 83 quadrupole couplings of various elements lay typically 10% from the measured ones, and within 25% four times in five, though small ones can be far off."}, "notes": ["The gradients are for atoms at rest. Vzz is the tensor's principal value of largest size. A coupling is the size of eQVzz/h, for the isotope's tabulated quadrupole moment Q (Stone, IAEA, INDC(NDS)-0833, 2021).", "The gradient at Pd is what is left of large parts that cancel. In our repeats of gradients over 0.3 × 10²¹ V/m² that passed our other checks, our DFT code's and VASP's sizes differed by over a quarter at 3 of 36 sites of Pd and 12 of 55 of Pt."], "caution": "Some of these results are doubtful; see the notes after them.", "structure": {"cell": {"a": 3.627, "b": 3.939, "c": 4.096}, "sites": [["Sc", "1a", 0, 0, 0], ["Rh", "1f", 0.5, 0.5, 0], ["Pd", "1d", 0.5, 0, 0.5], ["Cu", "1g", 0, 0.5, 0.5]], "relaxed_in": "r²SCAN", "starting_structure": "a calculated one from the Alexandria database"}, "values": {"sites": {"Sc": {"Vzz_1e21_V_per_m2": 0.84, "asymmetry": 0.19, "isotope": "45Sc", "quadrupole_coupling_size_MHz": 4.49, "highest_NQR_line_MHz": 0.96}, "Rh": {"Vzz_1e21_V_per_m2": -8.21, "asymmetry": 0.19}, "Pd": {"Vzz_1e21_V_per_m2": -8.62, "asymmetry": 0.43, "isotope": "105Pd", "quadrupole_coupling_size_MHz": 137, "highest_NQR_line_MHz": 39.9}, "Cu": {"Vzz_1e21_V_per_m2": -2.96, "asymmetry": 0.44, "Vzz_axis": "along a", "isotope": "63Cu", "quadrupole_coupling_size_MHz": 15.7, "highest_NQR_line_MHz": 8.12}}}, "ground_state": {"method": "r²SCAN", "program": "our DFT code", "energy_above_hull_meV_per_atom": 10, "magnetic_order": "none"}, "notes_on_the_results": {"notes": ["By Löwdin's projections, Cu's d orbitals hold 9.74 electrons, and dxy + dx²−y² − (dxz + dyz)/2 − dz² is −0.01, with z along the axis of Vzz. These counts move charge from anions to cations, so they compare only between sites with like neighbours, and to about 0.03 electron. A positive imbalance makes Vzz more positive, but uneven p orbitals, which aren't counted, often outweigh it.", "At Sc, Rh and Pd, a coarser mesh of k-points may change the gradient by up to a quarter, or by 0.04 × 10²¹ V/m² where it is small."]}, "run_times": {"this_property": ["Our DFT code, r²SCAN single point with electric field gradients, 2 runs (4 atoms): 15 s (6,720 k-points) and 35 s (16,720 k-points) on 16 vCPUs (AMD EPYC).", "Our DFT code, r²SCAN single point (4 atoms, 3,432 k-points): 33 s on 4 vCPUs (AMD EPYC).", "Together these used 16 vCPU-minutes."]}}